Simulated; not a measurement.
{"formula": "Tb6OsI10", "space_group": "P-1", "property": "effective masses", "method": {"name": "r²SCAN+rVV10 without spin–orbit coupling or phonons, as the bare bands' conductivity masses, averaged over each edge's carriers at 300 K", "program": "Our DFT code and BoltzTraP2 26.3.1", "known_error": "Our tests don't cover masses that fail their checks, or that are from a gap under 0.1 eV."}, "notes": ["The remaining notes are on the crystal's structure and ground state.", "Tb is calculated as trivalent, with its 4f electrons held in the core, so their moment and levels are left out. Its PAW file is pslibrary's, regenerated with an added f projector that was set by agreement with VASP.", "r²SCAN+rVV10 can choose the wrong magnetic order, or give one to a crystal that really has none."], "caution": "Some of these results are doubtful; see the notes after them.", "structure": {"cell": {"a": 7.635, "b": 9.559, "c": 9.576, "alpha": 107.63, "beta": 97.19, "gamma": 105.31}, "sites": [["Tb", "2i", 0.0292, 0.7147, 0.9153], ["Tb", "2i", 0.1136, 0.039, 0.7586], ["Tb", "2i", 0.3625, 0.1312, 0.1721], ["Os", "1a", 0, 0, 0], ["I", "2i", 0.0885, 0.3709, 0.8149], ["I", "2i", 0.2028, 0.7302, 0.6403], ["I", "2i", 0.2695, 0.09, 0.4654], ["I", "2i", 0.3633, 0.4623, 0.2771], ["I", "2i", 0.4525, 0.8112, 0.094]], "relaxed_in": "r²SCAN+rVV10", "starting_structure": "a calculated one from the Materials Project"}, "values": {"electron_mass_mₑ": null, "hole_mass_mₑ": null}, "ground_state": {"method": "r²SCAN+rVV10", "program": "our DFT code", "energy_above_hull_meV_per_atom": 0, "magnetic_order_without_4f_moments": "ferromagnetic", "kind_of_order_is_decided_in_this_method": false}, "notes_on_the_results": {"notes": ["Carrier masses, by BoltzTraP2 on our DFT code's bands in r²SCAN+rVV10 without spin–orbit coupling, whose gap is 0.05 eV. They are averaged over the carriers in all of a band edge's valleys at 300 K, with one relaxation time. Below, k is in the reciprocal axes of the conventional cell. The figures in these notes are only a guide, and aren't given as values.", "Electrons, whose edge lies at a point near k = (0.04, −0.48, 0.19): 0.84 mₑ at 14° from b, 1.50 at 22° from the normal to the bc plane and 12.5 at 4° from the normal to the ab plane, with a harmonic mean of 1.55. Their density-of-states mass, that of one band with both spins which would hold as many carriers as all their valleys do, is 1.54 mₑ. At the edge's own wavevector, the next band of its spin lies 0.36 eV higher. Among the states within 0.1 eV of the edge, that vertical distance falls to about 0.19 eV. The other spin's edge lies about 0.72 eV higher.", "Holes, whose edge lies at a point near k = (−0.43, 0.49, 0.22): 2.31 mₑ at 5° from [01−1], 3.62 at 9° from [1−1−1] and 5.81 at 18° from the normal to the bc plane, with a harmonic mean of 3.41. Their density-of-states mass, that of one band with both spins which would hold as many carriers as all their valleys do, is 2.28 mₑ. At the edge's own wavevector, the next band of its spin lies 1.90 eV lower. Among the states within 0.1 eV of the edge, that vertical distance falls to about 1.80 eV. The other spin's edge lies about 0.18 eV lower.", "With a gap under 0.1 eV the masses are unsure, since a slight error in the levels could close it, or change a light mass greatly.", "The remaining notes are on the crystal's structure and ground state.", "The magnetic order is undecided, since no order with opposed spins was tried.", "A further run in VASP shows that spin–orbit coupling may open, close or invert a gap in the ground state.", "In r²SCAN+rVV10, a gap as narrow as this crystal's is often half the real one, or less."]}, "run_times": {"this_property": ["Our DFT code, r²SCAN+rVV10 single point with band energies, 6 runs (17 atoms, 175 k-points, spin-polarised): from 1.7 min (bands at 2 k-points) to 4.1 min (bands at 320 k-points) on 16 vCPUs (AMD EPYC), summing to 18 min.", "BoltzTraP2, band interpolation and Boltzmann transport (17 atoms, 6 bands, 540 irreducible k-points): 4 s on 4 vCPUs (AMD EPYC).", "Together these used 4.8 vCPU-hours."]}}